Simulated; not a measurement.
{"formula": "LiTlS2", "space_group": "I-42d", "property": "electric field gradients and quadrupole couplings", "method": {"name": "r²SCAN", "program": "dft", "known_error": "In our tests on 74 crystals, 83 quadrupole couplings of various elements lay typically 10% from the measured ones, and within 25% four times in five, though small ones can be far off."}, "notes": ["The gradients are for atoms at rest. Vzz is the tensor's principal value of largest size. A coupling is the size of eQVzz/h, for the isotope's tabulated quadrupole moment Q (Stone, IAEA, INDC(NDS)-0833, 2021).", "Spin–orbit coupling is left out, which can move the gradients at and beside Tl. In our tests it moved some heavy elements' by next to nothing, and Bi's in Bi₂Se₃ by over half.", "We haven't compared a gradient at Tl with measurement, so the known error doesn't cover it.", "The remaining notes are on the crystal's structure and ground state.", "The gap in r²SCAN is typically 20 to 30% too narrow, by our tests."], "structure": {"cell": {"a": 5.74, "c": 11.537}, "sites": [["Li", "4a", 0, 0, 0], ["Tl", "4b", 0, 0, 0.5], ["S", "8d", 0.233, 0.25, 0.125]], "relaxed_in": "r²SCAN", "starting_structure": "a calculated one, made by putting other elements into a structure from the Materials Project or the Crystallography Open Database and relaxing it with the learned potential PET-OMat"}, "values": {"sites": {"Li": {"Vzz_1e21_V_per_m2": 0.008, "asymmetry": 0.0, "Vzz_axis": "along c", "isotope": "7Li", "quadrupole_coupling_size_MHz": 0.0073, "highest_NQR_line_MHz": 0.0037}, "Tl": {"Vzz_1e21_V_per_m2": -0.067, "asymmetry": 0.0}, "S": {"Vzz_1e21_V_per_m2": -13.2, "asymmetry": 0.62, "isotope": "33S", "quadrupole_coupling_size_MHz": 22.2, "highest_NQR_line_MHz": 11.8}}}, "ground_state": {"method": "r²SCAN", "program": "dft", "energy_above_hull_meV_per_atom": 0, "magnetic_order": "none"}, "run_times": {"this_property": ["r²SCAN single point with electric field gradients (8 atoms, 200 k-points): 11 s on 4 vCPUs (Intel Xeon)."]}}